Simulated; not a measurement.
{"formula": "KCuVCl6", "space_group": "C2", "property": "band gap", "method": {"name": "HSE06, without phonons or spin–orbit coupling", "program": "dft", "known_error": "In our tests on 44 magnetic insulators of 3d metals, HSE06 missed the measured gap, mostly an edge of absorption, by 0.7 eV on average, and was usually too wide."}, "notes": ["The least direct gap is taken within one spin.", "HSE06 can hold up moments and open a false gap in a compound that is really a metal, as many with one d electron or a mixed valence are.", "Coordinates of k are in the reciprocal axes of the conventional cell.", "The remaining notes are on the crystal's structure and ground state.", "r²SCAN binds monovalent Cu in halides too weakly against divalent Cu and the metal, by 0.3 to 0.5 eV for each Cu atom in our tests against measurement. So it makes the real CuCl, CuBr and CuI unstable, and halides with less Cu too stable.", "r²SCAN+U+rVV10 can choose the wrong magnetic order, or give one to a crystal that really has none.", "With a U, an order of the d orbitals can distort a crystal far more than it really does."], "caution": "The crystal's structure or ground state is in some doubt; see the notes after the results.", "structure": {"cell": {"a": 6.559, "b": 10.421, "c": 6.725, "beta": 94.49}, "sites": [["K", "2a", 0, 0, 0], ["Cu", "2b", 0, 0.6911, 0.5], ["V", "2b", 0, 0.3464, 0.5], ["Cl", "4c", 0.1227, 0.5282, 0.7059], ["Cl", "4c", 0.1657, 0.2123, 0.7306], ["Cl", "4c", 0.1914, 0.842, 0.6793]], "relaxed_in": "r²SCAN+U+rVV10 (U = 1 eV on V)", "starting_structure": "a calculated one from the Alexandria database"}, "values": {"band_gap_eV": 2.48, "gap_type": "indirect", "valence_top_at": "zone-boundary point k = (0.5, 0.5, −0.5)", "conduction_bottom_at": "zone-boundary point k = (0, 1, 0.5)", "least_direct_gap_eV": 2.52, "least_direct_gap_at": "zone-boundary point k = (0, 1, 0.5)", "sizes_of_the_largest_moments_within_atomic_spheres_μB": {"V": 1.72, "Cu": 0.67}}, "ground_state": {"method": "r²SCAN+U+rVV10", "program": "dft", "energy_above_hull_meV_per_atom": 22, "band_gap_eV": 0.84, "magnetic_order": "ferrimagnetic", "kind_of_order_is_decided_in_this_method": false}, "notes_on_the_results": {"notes": ["Both edges belong to the majority spin.", "The remaining notes are on the crystal's structure and ground state.", "The crystal's relaxation began in space group P312 with 9 atoms in the primitive cell, and didn't keep that symmetry.", "The magnetic order is undecided, since the lowest states are too close to rank with confidence.", "The gap depends on the order: in r²SCAN+U+rVV10 and on the same k-points, another state, with opposed spins and no net moment, has a gap that is 0.10 eV wider."]}, "run_times": {"this_property": ["HSE06 single point with band energies (9 atoms, 32 k-points, bands at 3 k-points, spin-polarised): 57 s on 16 vCPUs (Intel Xeon)."]}}